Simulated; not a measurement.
{"film": "amorphous In–Ga–Zn oxide (In:Ga:Zn = 1:2:1)", "defect": "one added H", "series": "Added H atoms in amorphous In–Ga–Zn oxide (In:Ga:Zn = 1:2:1), from site to site", "method": "Plane-wave PAW DFT in our DFT code, at the one k-point (¼, ¼, ¼) and at the film's own fixed lattice. r²SCAN found the structures, with the middle of a smooth cutoff at 330 eV in the searches and then at 540 eV. HSE06, DD-PBE0 and HISS are single points at those structures, at 510 eV. DD-PBE0 has 1/ε∞ = 0.287 of exact exchange, by the film's calculated ε∞, and HISS is a double range-separated hybrid. An even number of electrons was relaxed without spin, and then tested for a lower magnetic state in r²SCAN, but in the hybrids only at saddles with a narrow gap. \"HSE06, relaxed\" is no single point, but has each structure converged again in HSE06. At each charge DFT relaxed starting structures about the site, and for a full shell that stayed there a learned potential proposed more. The lowest form at the site was taken, which needn't be the lowest in the cell. Where hops were searched, it then settled, step by step, into any lower minimum that it reaches with its electrons kept, either over less than 0.2 eV or, if that minimum is no hop away, by a way no higher than its lowest hop. Values are for the settled form unless they say otherwise. H was searched throughout one sphere, of radius 3.5 Å about an O, so its forms lie at different places. At +1 it's a hydroxyl. At −1 it was searched as H⁻ on metal, and separately as a hydroxyl beside two electrons that metals trap within 4.2 Å of the H, and a level takes the lower of those in each method unless it says otherwise. That second search mostly began by drawing two metals together as the O between them made way. It had no learned potential, hops or settling, so how fast its form arises is unknown, and charge 0 wasn't started from it. A formation energy has the Fermi level at the conduction edge, counts O from ½O₂ and H from ½H₂ at rest, and has Kumagai and Oba's correction for a charge's images. A level (q/q′) is the Fermi level at which those charges tie. Levels are counted from the same method's conduction edge in the perfect cell, with its atoms at rest, so a negative one is in the gap and a positive one in the band. That edge is at Γ, from a 2×2×2 mesh. Electrons that spread over more than a quarter of the atoms are the band's, and give no value. Atoms' shares and charges, lengths and harmonic wavenumbers are r²SCAN's. A free energy adds the ideal gas and three modes for each atom that comes or goes, and no other change in the film's vibrations or edges. To see whether the glass itself had relaxed, each full shell's form was undone, with any missing O put back in the best of up to 25 holes. A form one hop away wasn't, and may include such a gain. It's the end of one of the lowest few hops, and others may end lower. In, Ga and Zn count as bonded to O within 2.65, 2.35 and 2.5 Å, and to H within 2.45, 2.2 and 2.25. A bond to O is broken or made if it passes that by 0.15 Å on both sides. Coordinates are in Å from the O, the vacant site, the H or the middle of two H.", "film's_making": "The film is modelled by 8 cubic, periodic and stoichiometric cells of 171 atoms, with no surface and no hydrogen of their own. A learned potential cooled each from a melt, at 10 K/ps from 1,900 to 700 K, at no pressure. r²SCAN relaxed the cells to zero pressure, though a cube keeps a shear stress of about 1 GPa, and aged them: it put a vacancy (neutral, and +2) or a proton at each O, or a hydride beside each metal atom, relaxed, undid that and relaxed again, and kept any form that was over 0.04 eV lower with no O–O or metal–metal bond. A wider search can still find lower ones. A sputtered or ALD film isn't made so, and its structure may differ.", "known_errors": "At 34 sites r²SCAN's search was repeated with twice the effort and another seed. Of their 60 forms, 49 kept their energy within 0.05 eV. Seven came out lower, by up to 0.4 eV (about 30% of r²SCAN's gap), and four higher, by up to 0.75. Forms in five compositions were relaxed again in cells eight times as large, in r²SCAN at the lower cutoff and with no new search. Some bare vacancies then gave their electrons to the band, and fell by 0.4 to 1.5 eV (30% of r²SCAN's gap or more), so the small cell can hold forms that a film wouldn't. They were all three neutral ones whose filled level lay within 0.3 eV of the conduction edge, three of 13 from there to 0.7, and seven of nine at +1 within 0.6, but none of 13 deeper forms. With electrons kept at the defect, 39 levels moved by 0.05 eV (root mean square; 4% of that gap), and 81 formation energies by 0.06, but 20 others, in which more than five atoms move over 0.5 Å, by 0.18 (15%). At the same structures, 16 r²SCAN levels differed in VASP by 0.04 eV, and 40 formation energies by 0.07 (root mean squares; 3 and 5% of the gap). From each method's conduction edge, 29 levels lay on average 0.57 eV higher in r²SCAN than in the RPA with G₀W₀'s edge, and 0.40 higher in HSE06 (19 and 14% of G₀W₀'s gap). DD-PBE0's and HISS's differed from the RPA's by 2 and 5% of it (root mean squares), though their gaps are 17% wider. Those tests were made before the hydroxyl was searched at −1. With about twice the starts its energy stayed within 0.05 eV at 17 of 24 sites, fell at six, by up to 0.3 eV (about 25% of r²SCAN's gap), and rose at one, by 0.4. A site then also starts from the whole cell's other minima, which lowered about one in eight, by a median of 0.3 eV and up to 1.2. Others may be missed by as much. In cells eight times as large, 20 forms with two electrons trapped beside one H were relaxed again too. Five of the nine whose filled level lay over r²SCAN's conduction edge or within 0.3 eV of it gave them to the band, but none of 11 deeper ones. With their electrons kept, their levels moved by 0.05 eV (root mean square; 3% of r²SCAN's gap). With the hydroxyl, 13 r²SCAN levels differed in VASP by 0.02 eV (2% of the gap), and 11 lay on average 0.57 eV over the RPA's, HSE06's 0.36 over, DD-PBE0's 0.04 under and HISS's 0.06 over (19, 12, 1 and 2% of G₀W₀'s gap). The correction for images puts its whole charge at the H, which by a model of two point charges lowers its level by about 0.02 eV.", "lab_check": "We found no measured thermodynamic level or formation energy of this defect in an amorphous film, so those and their trends with composition are unchecked. r²SCAN and HSE06 make H a shallow donor in crystalline ZnO, In₂O₃ and β-Ga₂O₃, as H or muonium is observed to be, while DD-PBE0 and HISS put its (+1/−1) level 0.3 eV under β-Ga₂O₃'s conduction edge. In dense amorphous InGaZnO₄ each method makes the lowest H⁺ stabler than the lowest H⁻ up to the conduction edge, in all eight cells, and in HSE06 no neutral atom was stable at any of 58 sites, as measured carriers and muons imply. A hydroxyl beside two trapped electrons, which was searched after that check, is stabler than the cell's lowest H⁺ at the edge in one of them in DD-PBE0 and HISS, and in none in r²SCAN or HSE06. With no bar set, H⁻'s filled level there (at the 50 or so sites where it stood out from the valence band) was on average 27% shallower in HSE06 than a measured state that grows with H but may be OH's, and 3 to 6% deeper in HISS and DD-PBE0. Five of hydrogen's harmonic wavenumbers in crystalline ZnO and In₂O₃ were 5.3% from measured ones in r²SCAN (root mean square, with the stretches' anharmonicity taken out), which just misses our bar of 5%. HSE06's gap of amorphous InGaZnO₄ is 21% under measured ones, and DD-PBE0's and HISS's are 8 to 9% over.", "cell": {"atoms": "In18 Ga36 Zn18 O99", "side_Å": 12.83, "film's_density_g/cm³": 5.66}, "site": "cell 3, site 125, an O that was chosen at random, apart from its cell's others", "cell's_gap_eV": {"r²SCAN": 1.67, "HSE06": 2.81, "DD-PBE0": 3.88, "HISS": 3.77, "HSE06, relaxed": 2.84}, "calculated_static_permittivity_in_the_correction": 12.2, "charges": [{"charge": "+1", "starting_structures": "59, of which 6 went to another place or bonding", "hydrogen_is": "a hydroxyl", "hydrogen": [{"nearest_O_Å": 0.964, "next_O_Å": 2.61, "between_those_O_Å": 3.54, "nearest_O's_metals": "Zn at 1.92 Å (4 O), Zn at 1.99 Å (5 O)", "Bader_charge_e": 0.56}], "from_the_chosen_site_Å": 2.77, "film's_change": {"furthest_move": "Ga by 0.97 Å", "move_over_0.5_Å": "1 Ga", "bonds_broken": "1 In–O and 1 Ga–O", "bonds_made": "1 Ga–O"}, "atoms_within_3.5_Å_xyz": "H 0.00 0.00 0.00; O 0.62 -0.26 -0.69; Zn 0.14 0.60 -2.34; Zn 1.96 -1.55 0.02; O -2.14 0.22 1.47; O 0.64 -1.72 1.96; Zn -0.64 -0.42 2.59; O 0.32 2.78 0.50; O -1.39 1.94 -1.85; O 2.27 1.35 1.58; Ga 2.05 2.29 0.03; Ga -2.96 -1.00 0.32; Ga -1.20 3.14 -0.38; O -2.29 -2.37 -0.78; O -1.46 -0.57 -3.05; O 2.50 1.78 -1.66", "H's_wavenumbers_cm⁻¹": [3768, 948, 497], "formation_energy_eV": {"r²SCAN": -0.64, "HSE06": -0.44, "DD-PBE0": 0.0, "HISS": -0.03, "HSE06, relaxed": -0.43}, "of_which_the_images'_correction_in_r²SCAN_eV": 0.12}, {"charge": "0", "searched_without": "any start from the hydroxyl beside trapped electrons, which with one electron may be a form too, and the lowest", "starting_structures": "2, of which 1 gave electrons to the conduction band", "hydrogen_is": "H on metal", "hydrogen": [{"nearest_O_Å": 2.29, "its_metals": "Zn at 1.72 Å (4 O)", "Bader_charge_e": -0.11}], "from_the_chosen_site_Å": 2.86, "film's_change": {"furthest_move": "O by 0.61 Å", "move_over_0.5_Å": "1 O", "bonds_broken": "1 In–O", "bonds_made": "1 Ga–O"}, "formation_energy_eV": {"r²SCAN": 2.19, "HSE06": 2.42, "DD-PBE0": 2.43, "HISS": 2.51, "HSE06, relaxed": 2.4}}, {"charge": "−1", "searched_as": "H⁻ on metal", "starting_structures": "45, of which 9 went to another place or bonding and 11 gave electrons to the conduction band", "hydrogen_is": "H on metal", "hydrogen": [{"nearest_O_Å": 2.451, "its_metals": "Zn at 1.67 Å (3 O), Ga at 1.86 Å (5 O)", "Bader_charge_e": -0.49}], "from_the_chosen_site_Å": 2.85, "film's_change": {"furthest_move": "O by 1.02 Å", "move_over_0.5_Å": "2 O", "bonds_broken": "1 In–O and 1 Zn–O", "bonds_made": "1 Ga–O"}, "atoms_within_3.5_Å_xyz": "H 0.00 0.00 0.00; Zn 0.15 -1.66 -0.12; Ga -1.42 0.92 -0.77; O -2.36 0.05 0.67; Ga -1.28 0.84 1.97; O 0.72 -1.32 -2.06; O -0.12 1.81 -1.86; O -1.03 2.29 0.70; O 0.30 0.42 2.72; Ga 1.59 -0.81 2.19; O 0.77 -2.34 1.58; O -2.10 -0.41 -2.03; O 1.87 2.32 0.44; Zn 1.22 0.70 -2.72; O 2.90 -0.50 0.91; O -1.48 -2.72 -0.62; Ga 3.12 1.04 -0.12; Ga 0.39 3.30 -0.57", "H's_wavenumbers_cm⁻¹": [1497, 934, 830], "highest_filled_Kohn–Sham_level_with_over_8%_on_H,_where_near_or_over_the_valence_edge_eV": {"r²SCAN": -1.44, "HSE06": -2.42, "DD-PBE0": -3.45, "HISS": -3.26, "HSE06, relaxed": -2.42}, "formation_energy_eV": {"r²SCAN": 1.23, "HSE06": 1.04, "DD-PBE0": 0.58, "HISS": 0.66, "HSE06, relaxed": 1.01}, "of_which_the_images'_correction_in_r²SCAN_eV": 0.11, "to_add_for_a_free_energy_eV": {"for its H, against 0.05 bar of H₂": {"100 °C": 0.32}}}, {"charge": "−1", "searched_as": "a hydroxyl beside two trapped electrons", "starting_structures": "98, of which 34 gave electrons to the conduction band, 9 went to another place or bonding and 1 trapped their charge elsewhere in the film. The structure given was relaxed from a minimum of another search in this cell", "hydrogen_is": "a hydroxyl", "hydrogen": [{"nearest_O_Å": 0.978, "next_O_Å": 1.84, "between_those_O_Å": 2.78, "nearest_O's_metals": "Ga at 1.86 Å (4 O), Zn at 2.03 Å (4 O)", "Bader_charge_e": 0.6}], "trapped_electrons": {"of_the_highest_filled_level": "In with 3 O has 34% (and gains 0.91 e), Ga with 4 O has 8% (and gains 0.20 e)", "closest_of_those_metals": "In–Ga at 2.90 Å, against 3.16 in the perfect film"}, "from_the_chosen_site_Å": 2.52, "film's_change": {"furthest_move": "O by 1.74 Å", "move_over_0.5_Å": "3 O and 1 In", "bonds_broken": "2 In–O", "bonds_made": "3 Ga–O and 1 Zn–O"}, "atoms_within_3.5_Å_xyz": "H 0.00 0.00 0.00; O 0.51 0.78 -0.29; O -0.39 -1.70 0.59; Zn 2.23 -0.13 -0.88; Ga -1.26 -1.84 -1.04; Ga -0.34 2.06 -1.34; Zn -1.88 -0.67 1.53; O -2.45 -0.53 -0.45; In 1.29 0.74 2.50; O -0.16 -1.53 -2.47; Ga 1.16 -2.62 1.04; O 2.17 -2.08 -0.56; O -0.42 -0.44 3.14; O -0.96 1.24 -2.87; O -0.41 2.23 2.55; Ga 0.31 -0.02 -3.45; O 2.03 0.19 -2.81", "H's_wavenumbers_cm⁻¹": [3448, 950, 783], "trapped_electrons'_Kohn–Sham_level_eV": {"r²SCAN": -0.29, "HSE06": -0.83, "DD-PBE0": -1.73, "HISS": -1.28, "HSE06, relaxed": -0.85}, "formation_energy_eV": {"r²SCAN": 1.0, "HSE06": 0.83, "DD-PBE0": 0.45, "HISS": 0.8, "HSE06, relaxed": 0.79}, "of_which_the_images'_correction_in_r²SCAN_eV": 0.08, "relaxed_at_+1,_in_r²SCAN_at_the_lower_cutoff": {"over_the_form_given_at_+1_eV": 1.43, "film's_furthest_atom_from_its_first_place_Å": 1.56}}], "level_(+1/−1)_from_the_conduction_edge_eV": {"r²SCAN": 0.82, "HSE06": 0.64, "DD-PBE0": 0.22, "HISS": 0.35, "HSE06, relaxed": 0.61}, "that_level_with_each_form_at_−1_eV": {"searched as H⁻ on metal": {"r²SCAN": 0.94, "HSE06": 0.74, "DD-PBE0": 0.29, "HISS": 0.35, "HSE06, relaxed": 0.72}, "searched as a hydroxyl beside two trapped electrons": {"r²SCAN": 0.82, "HSE06": 0.64, "DD-PBE0": 0.22, "HISS": 0.42, "HSE06, relaxed": 0.61}}, "stable_charge_at_the_conduction_edge,_before_any_hop": {"r²SCAN": "+1", "HSE06": "+1", "DD-PBE0": "+1", "HISS": "+1", "HSE06, relaxed": "+1"}, "those_methods_agree_on_it": true, "notes": ["In the first form at −1, the film doesn't go back once the defect is undone, but in r²SCAN stays 0.05 eV over where it began.", "In the second form at −1, in r²SCAN, the highest filled level lies over the conduction edge or within 0.3 eV of it, so in a larger cell the band may take its electrons.", "In the second form at −1, the film doesn't go back once the defect is undone, but in r²SCAN stays 0.95 eV over where it began."], "note_on_the_runs": "A run of rough relaxations has up to four, with the time of all and the steps of the longest.", "run_times": ["rough r²SCAN relaxations of a search, in our DFT code, 32 runs (171 to 172 atoms): 50 to 647 s each on 8 vCPUs (AMD EPYC).", "relaxations with a learned potential, and not DFT, 2 runs (172 atoms): 7 s each on one shared H100.", "r²SCAN relaxation and single point, in our DFT code, 6 runs (171 to 172 atoms): 164 to 411 s each on 8 vCPUs (AMD EPYC).", "single points in HSE06, DD-PBE0, HISS, with the search for lower states, in our DFT code, 4 runs (171 to 172 atoms): 36 to 71 s each on one H200.", "HSE06 relaxation and single point, in our DFT code, 4 runs (171 to 172 atoms): 26 to 41 s each on one H200.", "r²SCAN force constants by finite differences, in our DFT code, 3 runs (172 atoms): 233 to 432 s each on 8 vCPUs (AMD EPYC).", "the molecule H₂ in each method, in our DFT code (2 atoms): 43 s on one H200.", "rough r²SCAN relaxations of a search, in our DFT code, 28 runs (171 to 172 atoms): 116 to 3,573 s each on 4 vCPUs (AMD EPYC, Intel Xeon).", "single points in HSE06, DD-PBE0, HISS, with the search for lower states, in our DFT code (172 atoms): 53 s on one H100.", "HSE06 relaxation and single point, in our DFT code (172 atoms): 27 s on one H100.", "r²SCAN relaxation and single point, in our DFT code (171 atoms): 15 s on one H200.", "single points in r²SCAN, HSE06, DD-PBE0, HISS, with the search for lower states, in our DFT code (171 atoms): 118 s on one H200.", "single points in HSE06, with the search for lower states, in our DFT code (171 atoms): 37 s on one H200."]}